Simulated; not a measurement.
{"formula": "CaCuSn2", "space_group": "Cmcm", "property": "electric field gradients and quadrupole couplings", "method": {"name": "r²SCAN", "program": "dft", "known_error": "In our tests on 74 crystals, 83 quadrupole couplings of various elements lay typically 10% from the measured ones, and within 25% four times in five, though small ones can be far off."}, "notes": ["The gradients are for atoms at rest. Vzz is the tensor's principal value of largest size. A coupling is the size of eQVzz/h, for the isotope's tabulated quadrupole moment Q (Stone, IAEA, INDC(NDS)-0833, 2021). A site's number counts its element's sites in the structure's order.", "Spin–orbit coupling is left out, which can move the gradients at and beside Sn. In our tests it moved some heavy elements' by next to nothing, and Bi's in Bi₂Se₃ by over half."], "caution": "Some of these results are doubtful; see the notes after them.", "values": {"sites": {"Ca": {"Vzz_1e21_V_per_m2": 0.92, "asymmetry": 0.97, "isotope": "43Ca", "quadrupole_coupling_size_MHz": 0.912, "highest_NQR_line_MHz": 0.176}, "Cu": {"Vzz_1e21_V_per_m2": -1.51, "asymmetry": 0.26, "Vzz_axis": "along b (towards a neighbouring Sn)", "isotope": "63Cu", "quadrupole_coupling_size_MHz": 8.02, "highest_NQR_line_MHz": 4.06}, "Sn1": {"Vzz_1e21_V_per_m2": 7.86, "asymmetry": 0.59}, "Sn2": {"Vzz_1e21_V_per_m2": -16.3, "asymmetry": 0.1}}}, "structure": {"cell": {"a": 4.463, "b": 19.373, "c": 4.434}, "sites": [["Ca", "4c", 0, 0.108, 0.25], ["Cu", "4c", 0, 0.3269, 0.25], ["Sn", "4c", 0, 0.4565, 0.25], ["Sn", "4c", 0, 0.7497, 0.25]], "relaxed_in": "r²SCAN", "starting_structure": "a guess, made by putting other elements into another crystal's structure, and relaxing or resizing it with learned potentials"}, "ground_state": {"method": "r²SCAN", "program": "dft", "energy_above_hull_meV_per_atom": 19, "magnetic_order": "none"}, "notes_on_the_results": {"notes": ["At Cu, a coarser mesh of k-points changes the gradient by 6%.", "By Löwdin's projections, Cu's d orbitals hold 9.75 electrons, and dxy + dx²−y² − (dxz + dyz)/2 − dz² is 0.00, with z along the axis of Vzz. These counts move charge from anions to cations, so they compare only between sites with like neighbours, and to about 0.03 electron. A positive imbalance makes Vzz more positive, but uneven p orbitals, which aren't counted, often outweigh it.", "At Ca, Sn1 and Sn2, a coarser mesh of k-points may change the gradient by up to a quarter, or by 0.04 × 10²¹ V/m² where it is small.", "Where the asymmetry is near 1, Vzz's sign and axis say little."]}, "run_times": {"this_property": ["r²SCAN single point with electric field gradients, 2 runs (8 atoms): 11 s (1,050 k-points) and 19 s (2,160 k-points) on 16 vCPUs (AMD EPYC).", "r²SCAN single point (8 atoms, 560 k-points): 39 s on 4 vCPUs (AMD EPYC).", "Together these used 11 vCPU-minutes."]}}